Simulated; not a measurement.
{"formula": "Y3Pt2Ga9", "space_group": "Immm", "property": "surface energy and work function", "of": {"face": "(1 0 0)", "termination": "Y3Pt2Ga9, with Y3Pt2Ga9 at 2.09 Å beneath it as cut"}, "method": {"name": "r²SCAN on a slab", "program": "dft", "known_error": "In our r²SCAN tests, work functions were 0.2 eV too low on average and up to 0.7 (37 faces of 16 crystals), and five elements' mean surface energies within 21% of measurement; compounds' are untested."}, "notes": ["The surface stress is rough: in our test on one face of a metal, it went from 0.8 to 1.9 N/m with the mesh and the thickness.", "The cut breaks 22.9 Y–Ga (3.01 to 3.20 Å), 9.8 Pt–Ga (2.62 to 3.10 Å), 6.5 Ga–Ga (2.64 Å) and 3.3 Y–Pt (3.42 Å) bonds per nm², for the two new faces together.", "The slab is bare and stoichiometric. A learned potential (PET-OMat) chose its cut and starting positions, from which r²SCAN relaxed it. A reconstruction may have been missed, and no other thickness was tried.", "The values leave out spin–orbit coupling."], "structure": {"cell": {"a": 4.184, "b": 9.99, "c": 12.248}, "sites": [["Y", "2a", 0, 0, 0], ["Y", "4i", 0, 0, 0.3233], ["Pt", "4h", 0, 0.2287, 0.5], ["Ga", "2d", 0.5, 0, 0.5], ["Ga", "8l", 0, 0.2794, 0.1292], ["Ga", "8l", 0, 0.3748, 0.3312]], "relaxed_in": "r²SCAN", "starting_structure": "a calculated one from the Materials Project", "slab": {"atoms": 70, "thickness_A": 10.5, "surface_cell": {"a": 9.99, "b": 12.25, "gamma": 90.0}}}, "values": {"surface_energy_J_per_m2": 1.27, "work_function_eV": 4.1, "tensile_surface_stress_averaged_over_directions_N_per_m": 2.9, "outer_atoms_move_out_from_slab_middle_A": {"Y": -0.07, "Pt": -0.19, "Ga": {"least": -0.14, "greatest": 0.23}}}, "ground_state": {"method": "r²SCAN", "program": "dft", "energy_above_hull_meV_per_atom": 11, "magnetic_order": "none"}, "run_times": {"this_property": ["The learned potential PET-OMat, first guess at the structure, which DFT may not use (14 atoms): 9 s on 4 vCPUs (Intel Xeon).", "The learned potential PET-OMat, screening and relaxations of candidate slabs, 3 runs (at most 112 atoms): from 38 s (1 face) to 12 min (14 faces) on 16 vCPUs (AMD EPYC), summing to 15 min.", "r²SCAN relaxation in a fixed cell, 3 runs (cell with vacuum): from 35 s (70 atoms, 12 k-points, 6 steps) to 2.6 min (70 atoms, 15 k-points, 7 steps) on 16 vCPUs, summing to 4.5 min.", "r²SCAN relaxation in a fixed cell (28 atoms, 45 k-points, cell with vacuum, 5 steps): 4.0 min on 4 vCPUs (Intel Xeon 6975P-C).", "r²SCAN single point, 4 runs: from 37 s (70 atoms, 30 k-points, cell with vacuum) to 2.3 min (14 atoms, 930 k-points) on 16 vCPUs, summing to 6.2 min.", "r²SCAN single point, 3 runs: from 3.7 min (14 atoms, 819 k-points) to 7.0 min (28 atoms, 91 k-points, cell with vacuum) on 4 vCPUs (Intel Xeon), summing to 15 min.", "r²SCAN single point (56 atoms, 49 k-points, cell with vacuum): 6 s on one H100 GPU.", "Together these used 8.0 vCPU-hours and 6 s of an H100.", "These runs were for 4 cuts of its faces together."]}}